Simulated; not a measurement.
{"material": "amorphous Si₆₅Ca₁₉La₁₆ oxynitride with 38% N", "family": "silicate glasses and oxynitrides", "design": {"base": "Si", "second": "Ca", "second_percent": 19, "third": "La", "third_percent": 16, "fourth": null, "fourth_percent": 0, "nitrogen": 38}, "nominal_atomic_percent": {"Ca": 7.74, "La": 6.52, "N": 22.51, "O": 36.73, "Si": 26.49}, "method": "One cell of this glass, which learned potentials quenched from the melt and DFT then relaxed. One cell's values scatter about the glass's. Springs kept the hot anions from pairing. So fast a quench leaves more disorder than a real glass has, and the composition may really crystallise or unmix. VASP then calculated the cells in r²SCAN+rVV10 at one k-point, without spin. A cell counts as relaxed if no force is over 0.15 eV/Å. A learned potential proposes how the ions follow a strain or a field, and directions in which it slides are pinned. That can leave one cell's modulus a fifth too high. The moduli are Voigt's averages, an upper bound. Neighbours are counted within 1.32 times the cation's usual distance to its three nearest anions, and their means are over the cations. The mean bond length averages each kind of bond's median. The formation energy is from the elements' crystals and molecules, whose runs had their own cutoff and k-meshes, with no correction. The electrons' responses are plain r²SCAN's. The spectrum is of independent electrons on a finer mesh, with the empty bands raised by HSE06's shift. Tauc's line is fitted where α is 30,000 to 200,000 per cm, and no gap is given where it ends well below the cells' lowest transitions. The index is at 633 nm, from ε∞ in a finite field, with that spectrum's dispersion.", "check_against_measurements": {"summary": "Against measurements on dense films and bulk glasses of oxides and oxynitrides, this method's mean error, and its root-mean-square error in a change, were: density 1% low and 5% (45 cases); Young's modulus 18% low and 21% (29 cases); index 1% high and 3% (34 cases); dielectric constant κ 3% low and 37% (76 cases); Tauc gap 13% low and 23% (31 cases, and 1 with no value). Over amorphous materials of all sorts, they were 1% high and 2% for 50 bond lengths, and 1% high and 13% for 53 coordination numbers. No formation energy or thermal conductivity was compared.", "properties": {"density": {"bar": "met", "least_change_taken_as_resolved": "12%"}, "Young's modulus": {"bar": "missed, with an error in a change of 21% (23% among films), against a bar of 11% and 64% for predicting no change", "least_change_taken_as_resolved": "26%"}, "refractive index": {"bar": "missed, with an error in a change of 4.1% among films, against a bar of 3.5% and 19% for predicting no change", "least_change_taken_as_resolved": "7%"}, "dielectric constant κ": {"bar": "missed, with an error in a change of 37% (45% among films), against a bar of 15% and 90% for predicting no change", "least_change_taken_as_resolved": "45%"}, "Tauc gap": {"bar": "missed, with an error in a change of 23%, against a bar of 9% and 39% for predicting no change", "least_change_taken_as_resolved": "26%"}, "mean bond length": {"bar": "missed, with an error in a change of 2.7% among films, against a bar of 2% and 22% for predicting no change", "least_change_taken_as_resolved": "4%"}, "mean coordination number": {"bar": "missed, with an error in a change of 13% (15% among films), against a bar of 10% and 69% for predicting no change", "least_change_taken_as_resolved": "17%"}}}, "atoms_in_the_cell": {"Ca": 8, "La": 6, "N": 22, "O": 36, "Si": 26}, "density_g_per_cm3": 3.611, "youngs_modulus_gpa": 121.901, "mean_coordination": 4.925, "mean_bond_length_angstrom": 2.068, "formation_energy_ev_per_atom": -2.476, "bulk_modulus_gpa": 99.414, "shear_modulus_gpa": 47.043, "failures": [], "structure_from_the_learned_potential": {"cubic_cell_side_angstrom": 10.858, "positions_angstrom": {"Ca": [[5.878, 0.425, 3.692], [5.803, 1.306, 0.357], [3.232, 0.397, 9.149], [10.212, 7.6, 1.749], [2.171, 3.697, 9.891], [8.424, 0.833, 5.852], [3.264, 2.907, 6.512], [5.315, 5.082, 10.79]], "La": [[0.574, 0.724, 3.717], [8.821, 3.231, 10.618], [8.073, 10.503, 9.187], [7.457, 4.172, 5.38], [2.421, 7.176, 8.053], [9.124, 7.554, 5.845]], "N": [[10.17, 3.163, 8.382], [6.809, 7.957, 10.672], [7.239, 2.827, 3.405], [9.593, 7.072, 10.341], [9.87, 2.759, 1.957], [0.261, 7.156, 4.342], [7.555, 5.325, 9.807], [3.677, 5.453, 6.894], [0.239, 8.356, 7.951], [4.981, 3.717, 8.613], [4.241, 9.584, 3.906], [9.195, 5.587, 7.28], [5.955, 9.608, 8.575], [9.651, 2.666, 4.774], [8.718, 0.554, 3.368], [0.556, 4.698, 0.588], [0.51, 4.485, 3.493], [0.192, 9.744, 5.487], [10.097, 9.679, 10.045], [4.805, 1.106, 7.576], [4.673, 2.425, 2.457], [1.244, 7.634, 10.643]], "O": [[8.212, 0.732, 0.553], [3.296, 8.835, 1.343], [3.051, 5.596, 10.811], [1.771, 2.642, 1.96], [5.079, 6.684, 8.862], [0.456, 4.478, 6.184], [8.337, 9.185, 1.748], [1.735, 10.362, 10.833], [6.255, 7.736, 2.454], [1.599, 9.303, 3.298], [7.036, 2.503, 6.875], [4.83, 7.143, 5.087], [8.953, 9.749, 7.04], [7.501, 7.502, 8.145], [2.768, 5.68, 4.33], [1.496, 2.397, 5.035], [6.919, 1.774, 9.306], [3.319, 8.93, 9.487], [10.772, 0.483, 7.678], [5.941, 10.211, 1.471], [5.073, 4.385, 4.977], [4.287, 9.343, 6.628], [10.516, 10.718, 1.546], [6.578, 3.357, 0.815], [1.896, 2.075, 8.278], [3.502, 1.82, 0.104], [6.476, 10.592, 5.869], [2.845, 0.435, 2.367], [5.931, 5.127, 2.466], [8.15, 6.242, 1.515], [0.098, 1.408, 10.14], [0.973, 5.36, 8.513], [1.59, 6.578, 2.147], [6.556, 5.41, 7.228], [7.814, 6.34, 4.135], [2.471, 8.144, 5.536]], "Si": [[3.132, 9.703, 2.711], [8.076, 6.658, 10.732], [2.451, 8.86, 10.818], [6.045, 3.417, 2.38], [7.834, 5.852, 8.227], [7.016, 6.332, 2.739], [10.639, 8.123, 9.634], [8.834, 10.786, 1.816], [0.428, 3.705, 1.95], [8.855, 2.312, 3.258], [5.931, 2.325, 8.087], [0.305, 1.844, 8.504], [6.712, 8.829, 1.335], [0.275, 3.504, 4.908], [1.111, 8.561, 4.723], [1.613, 6.036, 0.57], [4.118, 5.651, 5.253], [1.314, 5.963, 3.667], [0.162, 10.772, 10.827], [5.445, 10.422, 7.12], [10.61, 9.783, 7.135], [4.055, 8.585, 5.201], [5.036, 5.226, 7.859], [10.612, 4.663, 7.678], [6.153, 8.008, 9.03], [3.247, 1.935, 1.721]]}}, "structure_relaxed_by_dft": {"cubic_cell_side_angstrom": 10.838, "positions_angstrom": {"Ca": [[5.897, 0.443, 3.69], [5.808, 1.307, 0.34], [3.237, 0.371, 9.119], [10.203, 7.584, 1.755], [2.164, 3.663, 9.878], [8.435, 0.824, 5.859], [3.263, 2.921, 6.503], [5.296, 5.067, 10.781]], "La": [[0.595, 0.727, 3.703], [8.808, 3.225, 10.614], [8.066, 10.483, 9.163], [7.472, 4.173, 5.374], [2.432, 7.168, 8.024], [9.094, 7.558, 5.821]], "N": [[10.157, 3.192, 8.401], [6.771, 7.93, 10.658], [7.225, 2.806, 3.412], [9.572, 7.06, 10.338], [9.852, 2.743, 1.96], [0.262, 7.148, 4.331], [7.532, 5.32, 9.786], [3.677, 5.438, 6.867], [0.255, 8.341, 7.928], [4.974, 3.711, 8.603], [4.238, 9.605, 3.916], [9.178, 5.587, 7.259], [5.939, 9.619, 8.583], [9.654, 2.645, 4.772], [8.704, 0.537, 3.367], [0.545, 4.675, 0.579], [0.518, 4.469, 3.493], [0.205, 9.746, 5.477], [10.082, 9.657, 10.011], [4.794, 1.12, 7.556], [4.66, 2.398, 2.473], [1.24, 7.613, 10.621]], "O": [[8.198, 0.738, 0.555], [3.304, 8.794, 1.347], [3.045, 5.569, 10.78], [1.762, 2.625, 1.947], [5.053, 6.674, 8.832], [0.476, 4.461, 6.188], [8.307, 9.163, 1.736], [1.739, 10.334, 10.8], [6.221, 7.732, 2.461], [1.605, 9.289, 3.289], [7.027, 2.504, 6.846], [4.837, 7.141, 5.086], [8.926, 9.692, 7.018], [7.465, 7.494, 8.125], [2.779, 5.687, 4.302], [1.518, 2.387, 5.024], [6.933, 1.787, 9.28], [3.332, 8.894, 9.475], [10.644, 0.515, 7.646], [5.907, 10.201, 1.46], [5.082, 4.378, 4.953], [4.286, 9.323, 6.636], [10.498, 10.676, 1.542], [6.562, 3.353, 0.831], [1.878, 2.032, 8.255], [3.494, 1.825, 0.088], [6.476, 10.575, 5.864], [2.827, 0.422, 2.329], [5.907, 5.118, 2.478], [8.123, 6.234, 1.522], [0.076, 1.404, 10.127], [0.974, 5.377, 8.512], [1.587, 6.557, 2.131], [6.546, 5.39, 7.206], [7.79, 6.336, 4.137], [2.474, 8.139, 5.531]], "Si": [[3.139, 9.685, 2.705], [8.053, 6.646, 10.717], [2.453, 8.824, 10.805], [6.023, 3.406, 2.401], [7.816, 5.85, 8.208], [6.983, 6.329, 2.741], [10.622, 8.098, 9.609], [8.817, 10.759, 1.815], [0.427, 3.692, 1.947], [8.841, 2.296, 3.263], [5.923, 2.331, 8.065], [0.278, 1.846, 8.486], [6.677, 8.812, 1.327], [0.291, 3.494, 4.906], [1.112, 8.552, 4.715], [1.599, 6.015, 0.552], [4.121, 5.644, 5.233], [1.313, 5.951, 3.655], [0.165, 10.744, 10.804], [5.438, 10.416, 7.116], [10.587, 9.765, 7.12], [4.059, 8.584, 5.198], [5.027, 5.216, 7.841], [10.596, 4.674, 7.672], [6.121, 8.008, 9.017], [3.241, 1.925, 1.713]]}}, "run_times": ["melt and quench on the learned potential PET-MAD-S 1.6 (with VASP's single points, to correct its pressure), 6 runs (98 to 103 atoms): 8,513 to 9,516 s each on 4 vCPUs (AMD EPYC).", "r²SCAN+rVV10 relaxation in VASP, 6 runs (98 to 103 atoms): 309 to 1,282 s each on 16 vCPUs (AMD EPYC, Intel Xeon).", "r²SCAN response to a field in VASP, 4 runs (98 to 103 atoms): 1,578 to 2,744 s each on 16 vCPUs (AMD EPYC, Intel Xeon).", "r²SCAN response to a field in VASP (again, by damped steps, as the Born charges had missed their sum rule), 2 runs (98 atoms): 2,546 to 3,207 s each on 16 vCPUs (AMD EPYC).", "r²SCAN+rVV10 force constants in VASP, 4 runs (98 to 103 atoms): 506 to 851 s each on 16 vCPUs (AMD EPYC, Intel Xeon).", "r²SCAN+rVV10 elastic constants in VASP, 6 runs (98 to 103 atoms): 897 to 1,865 s each on 16 vCPUs (AMD EPYC).", "HSE06 levels in VASP, 4 runs (98 to 103 atoms): 163 to 358 s each on 16 vCPUs (AMD EPYC, Intel Xeon).", "r²SCAN optical spectrum in VASP, 4 runs (98 to 103 atoms): 722 to 1,026 s each on 16 vCPUs (AMD EPYC, Intel Xeon)."]}